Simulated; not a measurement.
{"formula": "Zr3Cu3Zn8", "space_group": "Immm", "property": "optical response and colour of a metal", "method": {"name": "r²SCAN", "program": "dft", "known_error": "In our tests on 21 metals, its reflectance near 633 nm missed the measured one by 4 percentage points in the median, but by 19 to 28 in copper, TiN and AuAl₂, and in an earlier test by 38 in VN."}, "notes": ["The spectrum is that of independent particles, without local fields or spin–orbit coupling. The free electrons' damping isn't calculated, but taken as 0.1 eV. The transitions between bands are smeared by 0.1 eV, and their lifetimes, which would smooth peaks and dips, are left out.", "A reflectance is a flat surface's at normal incidence, and the colour is that of its mirror reflection in daylight. They and ε are means over polarisations. The film is free-standing and has that mean ε, and the sunlight is AM1.5G. The sphere is far smaller than the wavelength, and a value for a range is a mean over photon energy.", "r²SCAN puts the filled d bands of Cu too high, so any transitions from them begin too low, in a true metal by some tenths of an eV.", "The lowest plasmon is taken as the first energy at which ε₁ rises through zero with an ε₂ under 2, or under 5 if that zero is sharp. The strongest peak of energy loss can lie far higher. Over 8 eV ε₁ often grazes zero, so the plasmon can be many eV wide, and another zero could have counted. Its energy hasn't been tested against measurement."], "values": {"unscreened_plasma_energy_of_free_electrons_eV": 3.47, "least_unscreened_plasma_energy_over_polarisations_eV": 3.03, "polarisation_of_plasmon_and_onset": "along a", "lowest_plasmon_eV": 14.09, "interband_onset_eV": null, "reflectance_percent": {"450 nm": 47, "550 nm": 50, "633 nm": 54, "650 nm": 55}, "permittivity_at_633_nm": {"ε1": -3.3, "ε2": 16}, "interband_ε2": {"0.5 eV": 80, "0.75 eV": 48, "1 eV": 43, "1.25 eV": 31, "1.5 eV": 23, "2 eV": 16, "3 eV": 10, "5 eV": 13}, "plasmonic_quality_−ε1/ε2_at_633_nm": 0.21, "colour_CIELAB": {"L*": 77, "a*": 1, "b*": 4, "C*": 4}, "sunlight_absorbed_by_an_opaque_piece_percent": 41, "daylight_through_a_10_nm_film_percent": 29, "width_of_hyperbolic_range_eV": 0.0, "absorption_of_a_small_sphere_in_water_um2_per_um3": {"400 to 700 nm": 19, "700 to 1350 nm": 5.2}, "mean_interband_ε2_from_800_to_2500_nm": 42}, "structure": {"cell": {"a": 4.187, "b": 8.549, "c": 11.924}, "sites": [["Zr", "2a", 0, 0, 0], ["Zr", "4i", 0, 0, 0.2896], ["Cu", "2d", 0.5, 0, 0.5], ["Cu", "4h", 0, 0.1602, 0.5], ["Zn", "8l", 0, 0.2872, 0.1356], ["Zn", "8l", 0, 0.3597, 0.3503]], "relaxed_in": "r²SCAN", "starting_structure": "a calculated one from the Alexandria database"}, "ground_state": {"method": "r²SCAN", "program": "dft", "energy_above_hull_meV_per_atom": 43, "magnetic_order": "none"}, "notes_on_the_results": {"notes": ["The free electrons' plasma energy is 3.47 eV (3.8 along a, 3.0 along b and 3.5 along c). The plasmon is given for light polarised along a, where the crystal conducts best. That polarisation's ε₁ first rises through zero at 2.09 eV, but with an ε₂ of 11 that is too damped to count as a plasmon. The lowest zero that is sharp, or has little loss, is the plasmon at 14.09 eV.", "Up to 8 eV, the mean ε₂ of the transitions between bands has a local peak of 13 at 5.1 eV. For light polarised along a, the ε₂ of the transitions between bands is already over 1 at 0.3 eV, the lowest energy that is looked at, so no onset is given. A clear window, in which it stays under 1 just above the plasmon, is looked for only where the plasmon lies under 5 eV.", "At 633 nm, by axis, ε is −1.9 + 11i along a, −3.9 + 23i along b and −4.3 + 14i along c. Depending on the polarisation, it reflects 48% along a, 59% along b and 55% along c, a contrast of 11 points.", "The absorption of a small sphere of it in water has no strong, clear peak between 0.5 and 5 eV, but rises to 40 μm² per μm³ by 5 eV. The sphere's plasmon needs ε₁ near −3.5 and a small ε₂.", "From 3.54 eV to 5.02 eV, ε₁ is negative for one polarisation and positive for another, and that is the widest of several such stretches. But to count as hyperbolic it has to be larger in size than ε₂ in both, and no such range is 0.05 eV wide. Within that stretch it comes nearest at 4.44 eV, where ε is −2.0 + 13i along a, −0.57 + 9.0i along b and 2.9 + 9.2i along c."]}, "run_times": {"this_property": ["r²SCAN single point with independent-particle optics (14 atoms, 288 k-points, 144-point k-mesh for the optics, 176 bands, k·p interpolation between the k-points): 3.3 min on 4 vCPUs (Intel Xeon)."]}}